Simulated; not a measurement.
{"formula": "Y2RuIr3Ga4", "space_group": "P-4m2", "property": "Bader charges", "method": {"name": "r²SCAN, with Bader's analysis of the density", "program": "our DFT code", "known_error": "In our tests on over 100 crystals, our DFT code's and VASP's mean charges of an element differed by 0.01 e in the median, and by about 0.3 e at most, in perchlorates, where our DFT code's match a calculation with all the electrons."}, "notes": ["Sites are numbered by element in the order of the structure's list, and are given only where an element's atoms differ by 0.05 e or more.", "A Bader charge is not an oxidation state: in a salt it's usually smaller, and in an alloy it also counts how the atoms share the space.", "Our own script averages the atoms' charges, and gives any maximum of the density on a bond between two like atoms of a non-metal or metalloid to those atoms.", "Electrons between the atoms, as in an electride, count as an atom's unless the density has a maximum there.", "The values leave out spin–orbit coupling."], "values": {"mean_charges_e": {"Y": 1.85, "Ru": -0.78, "Ir": -1.49, "Ga": 0.39}, "charges_of_unlike_sites_e": {"Ir1": -1.38, "Ir2": -1.55, "Ga1": 0.48, "Ga2": 0.49, "Ga3": 0.3}, "mean_basin_volumes_Å3": {"Y": 15.4, "Ru": 19.6, "Ir": 25.1, "Ga": 13.7}}, "structure": {"cell": {"a": 4.298, "c": 9.763}, "sites": [["Y", "2g", 0, 0.5, 0.2272], ["Ru", "1a", 0, 0, 0], ["Ir", "1b", 0.5, 0.5, 0], ["Ir", "2g", 0, 0.5, 0.628], ["Ga", "1c", 0.5, 0.5, 0.5], ["Ga", "1d", 0, 0, 0.5], ["Ga", "2g", 0, 0.5, 0.8766]], "relaxed_in": "r²SCAN", "starting_structure": "a calculated one from the Alexandria database"}, "ground_state": {"method": "r²SCAN", "program": "our DFT code", "energy_above_hull_meV_per_atom": 44, "magnetic_order": "none"}, "run_times": {"this_property": ["Our DFT code, r²SCAN single point with Bader charges (10 atoms, 486 k-points): 40 s on 4 vCPUs (AMD EPYC)."]}}